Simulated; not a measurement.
{"formula": "TlAgHgCl5", "space_group": "C2/c", "property": "Bader charges", "method": {"name": "r²SCAN+rVV10, with Bader's analysis of the density", "program": "our DFT code", "known_error": "In our tests on over 100 crystals, our DFT code's and VASP's mean charges of an element differed by 0.01 e in the median, and by about 0.3 e at most, in perchlorates, where our DFT code's match a calculation with all the electrons."}, "notes": ["Sites are numbered by element in the order of the structure's list, and are given only where an element's atoms differ by 0.05 e or more.", "A Bader charge is not an oxidation state: in a salt it's usually smaller, and in an alloy it also counts how the atoms share the space.", "Our own script averages the atoms' charges, and gives any maximum of the density on a bond between two like atoms of a non-metal or metalloid to those atoms.", "Electrons between the atoms, as in an electride, count as an atom's unless the density has a maximum there.", "The values leave out spin–orbit coupling.", "The remaining notes are on the crystal's structure and ground state.", "Without a U, r²SCAN+rVV10 can turn an insulating oxide or halide with moments into a metal.", "r²SCAN+rVV10 can give a metal moments that are too large, or that the real one lacks, and can choose the wrong order."], "caution": "The crystal's structure or ground state is in some doubt; see the notes after the results.", "values": {"mean_charges_e": {"Tl": 0.78, "Ag": 0.85, "Hg": 0.9, "Cl": -0.51}, "charges_of_unlike_sites_e": {"Cl1": -0.47, "Cl2": -0.56, "Cl3": -0.47}, "mean_basin_volumes_Å3": {"Tl": 31.9, "Ag": 17.0, "Hg": 24.8, "Cl": 29.8}}, "structure": {"cell": {"a": 7.981, "b": 12.804, "c": 9.278, "beta": 109.43}, "sites": [["Tl", "4e", 0, 0.3229, 0.25], ["Ag", "4a", 0, 0, 0], ["Hg", "4e", 0, 0.662, 0.25], ["Cl", "4e", 0, 0.0664, 0.25], ["Cl", "8f", 0.0855, 0.2167, 0.5794], ["Cl", "8f", 0.1825, 0.4655, 0.9512]], "relaxed_in": "r²SCAN+rVV10", "starting_structure": "a calculated one from the Alexandria database"}, "ground_state": {"method": "r²SCAN+rVV10", "program": "our DFT code", "energy_above_hull_meV_per_atom": 84, "magnetic_order": "antiferromagnetic", "kind_of_order_is_decided_in_this_method": false}, "notes_on_the_results": {"notes": ["The remaining notes are on the crystal's structure and ground state.", "The magnetic order is undecided, since the lowest states are too close to rank with confidence."]}, "run_times": {"this_property": ["Our DFT code, r²SCAN+rVV10 single point with Bader charges (16 atoms, 245 k-points, spin-polarised): 5.6 min on 16 vCPUs (Intel Xeon)."]}}